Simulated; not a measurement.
{"formula": "Na4Ge2Se5", "space_group": "P-1", "property": "effective masses", "method": {"name": "r²SCAN+rVV10 without spin–orbit coupling or phonons, as the bare bands' conductivity masses, averaged over each edge's carriers at 300 K", "program": "The DFT code and BoltzTraP2 26.3.1", "known_error": "We have no test on bands as narrow as its holes', whose masses depend strongly on the functional, and whose real carriers often hop as small polarons, while in our tests the electrons' masses of 12 semiconductors were 8% off HSE06's."}, "notes": ["A carrier's mass is the harmonic mean over directions.", "The distance to the next band is the least at one k-point, among the states within 0.1 eV of the edge.", "Coordinates of k are in the reciprocal axes of the conventional cell.", "The remaining notes are on the crystal's structure and ground state.", "The gap in r²SCAN+rVV10 is typically 20 to 30% too narrow, by our tests."], "caution": "Some of these results are doubtful; see the notes after them.", "values": {"electron_mass_mₑ": 0.59, "electron_masses_by_direction_mₑ": {"at 4° from a": 0.37, "at 10° from the normal to the ab plane": 0.48, "at 6° from the normal to the ac plane": 4.0}, "electron_density_of_states_mass_mₑ": 1.1, "effective_density_of_conduction_states_at_300_K_per_cm3": 2.8e+19, "conduction_bottom_at": "near k = (0, −0.41, 0.02)", "distance_to_the_next_conduction_band_eV": 0.57, "hole_mass_mₑ": 3.2, "hole_masses_by_direction_mₑ": {"at 11° from [110]": 1.6, "at 20° from [10−1]": 5.7, "at 6° from [1−11]": 7.1}, "hole_density_of_states_mass_mₑ": 6.6, "effective_density_of_valence_states_at_300_K_per_cm3": 4.3e+20, "valence_top_at": "near k = (−0.39, 0.41, 0.14)", "distance_to_the_next_valence_band_eV": 0.0}, "structure": {"cell": {"a": 7.017, "b": 8.034, "c": 10.609, "alpha": 73.48, "beta": 70.9, "gamma": 81.74}, "sites": [["Na", "1a", 0, 0, 0], ["Na", "1h", 0.5, 0.5, 0.5], ["Na", "2i", 0.0858, 0.4803, 0.3148], ["Na", "2i", 0.2045, 0.9998, 0.5923], ["Na", "2i", 0.2728, 0.493, 0.8967], ["Ge", "2i", 0.382, 0.1577, 0.1671], ["Ge", "2i", 0.4258, 0.8428, 0.2299], ["Se", "2i", 0.057, 0.245, 0.1539], ["Se", "2i", 0.1623, 0.7485, 0.43], ["Se", "2i", 0.2558, 0.2463, 0.7451], ["Se", "2i", 0.3555, 0.742, 0.0521], ["Se", "2i", 0.4609, 0.2541, 0.33]], "relaxed_in": "r²SCAN+rVV10", "starting_structure": "a calculated one from the Materials Project"}, "ground_state": {"method": "r²SCAN+rVV10", "program": "dft", "energy_above_hull_meV_per_atom": 0, "magnetic_order": "none"}, "notes_on_the_results": {"notes": ["HSE06 puts the valence top at zone-boundary point k = (0.5, 0.5, 0), so the holes' masses may differ from these."]}, "run_times": {"this_property": ["r²SCAN+rVV10 single point with band energies, 6 runs (22 atoms, 24 k-points): from 10 s (bands at 2 k-points) to 56 s (bands at 320 k-points) on 16 vCPUs (AMD EPYC), summing to 3.8 min.", "BoltzTraP2, band interpolation and Boltzmann transport (22 atoms, 9 bands, 575 irreducible k-points): 9 s on 4 vCPUs (AMD EPYC).", "Together these used 61 vCPU-minutes."]}}